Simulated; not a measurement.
{"formula": "K3TlPo2", "space_group": "Ibam", "property": "relaxed structure and formation energy", "method": {"name": "r²SCAN+rVV10", "program": "our DFT code", "known_error": "On compounds with a large volume per atom in our tests, it missed measured formation enthalpies by 0.06 eV per atom and volumes by 1.7% on average."}, "notes": ["A learned potential took the relaxation's first steps, and DFT finished it. No distortion of lower symmetry was looked for, except any that an order of spins or orbitals brings, so the crystal may be unstable against one.", "The values with spin–orbit coupling rest on a further run, with no atom moved. All the others leave it out. In our tests on six compounds, our DFT code and VASP differed by 0.01 eV per atom on average in the coupling's effect on the formation energy.", "The hull is built from a list of measured and predicted phases of these elements, in the same method. Most of those were relaxed by a learned potential and then loosely by DFT, which in a few left the potential's cell as it was.", "Without spin–orbit coupling, which lowers free atoms of Tl, Pb, Bi and Po, the cohesive energy is too high.", "The density takes Po's mass number as 209.", "A label such as K1 counts that element's sites, in the structure's order.", "Our list of phases has no other structure of this formula, so none was compared.", "Nearly all the compounds of Po from which the hull is built are copies of like elements' compounds, so a missing competing phase is likelier than usual.", "Polonium has no stable isotope, so this crystal is radioactive.", "Without spin–orbit coupling, the gap in r²SCAN+rVV10 of a compound of Pb, Bi or Po can be far wider than the real one, as it is in PbTe and Bi₂Te₃.", "With spin–orbit coupling a gap in r²SCAN+rVV10 is usually too narrow, so it needn't be nearer the real one than the gap without."], "structure": {"cell": {"a": 7.345, "b": 18.279, "c": 7.392}, "sites": [["K", "4a", 0, 0, 0.25], ["K", "8j", 0.2378, 0.3219, 0], ["Tl", "4b", 0.5, 0, 0.25], ["Po", "8j", 0.251, 0.1266, 0]], "relaxed_in": "r²SCAN+rVV10", "before_relaxation": {"source": "a guess, made by putting other elements into another crystal's structure, with its cell estimated from like compounds, by learned potentials and a fit to DFT's volumes", "space_group": "Ibam", "cell": {"a": 7.394, "b": 18.644, "c": 7.397}, "sites": [["K", "4a", 0, 0, 0.25], ["K", "8j", 0.239, 0.3191, 0], ["Tl", "4b", 0.5, 0, 0.25], ["Po", "8j", 0.2451, 0.1275, 0]]}}, "values": {"formation_energy_eV_per_atom": -0.838, "energy_above_hull_meV_per_atom": 30, "cohesive_energy_eV_per_atom": 2.51, "band_gap_eV": 1.15, "gap_is_direct": false, "least_direct_gap_eV": 1.21, "density_g_per_cm3": 4.95, "volume_Å3_per_atom": 41.35, "magnetic_order": "none", "formation_energy_with_spin_orbit_eV_per_atom": -0.777, "band_gap_with_spin_orbit_eV": 0.94, "least_direct_gap_with_spin_orbit_eV": 0.97, "dimensions_of_bonding": 3, "is_polar": false, "nearest_neighbours_Å": {"Tl–Po": 3.48, "K–Po": 3.49}, "neighbours": {"K1": "4 Po at 3.49 Å, 2 Tl at 3.67 Å and 6 K (2 at 3.70 and 4 at 4.21 Å) [cuboctahedron]", "K2": "5 Po at 3.57 to 3.88 Å, 2 Tl at 4.13 Å and 6 K (2 at 4.21, 2 at 4.52 and 2 at 4.54 Å)", "Tl": "4 Po at 3.48 Å, 6 K (2 at 3.67 and 4 at 4.13 Å) and 2 Tl at 3.70 Å [cuboctahedron]", "Po": "2 Tl at 3.48 Å and 7 K at 3.49 to 3.88 Å"}, "lowest_mixture_of_other_formulas": [{"formula": "KTlPo", "space_group": "Pnma", "share_of_atoms": 0.5, "formation_energy_eV_per_atom": -0.665, "structure_is_by_analogy": true}, {"formula": "K2Po", "space_group": "Pnma", "share_of_atoms": 0.5, "formation_energy_eV_per_atom": -1.07, "structure_is_by_analogy": true}], "energy_above_that_mixture_meV_per_atom": 30}, "notes_on_the_results": {"notes": ["The formation energy is relative to bcc K, hcp Tl and simple cubic Po.", "The relaxed crystal is itself among the listed phases, one built by analogy with a form of K₃TlTe₂.", "No moments survive from a start with parallel spins.", "The band gap is indirect, from a point near k = (0.4, 1, 0) to a point near k = (0.13, 1, 0). At their nearest, the two edges' k-points lie 0.23 Å⁻¹ apart. The least direct gap lies at a point near k = (0.3, 1, 0). Here k is in the reciprocal axes of the conventional cell.", "Spin–orbit coupling changes the gap by at most a third, and on average narrows the direct gaps by under a third of the least one, so the bands are taken not to be inverted by it."]}, "run_times": {"relaxation_and_ground_state": ["The learned potential PET-MAD, first guess at the structure, which DFT may not use (12 atoms): 20 s on 4 vCPUs (Intel Xeon).", "Our DFT code, r²SCAN+rVV10 single point, 2 runs (12 atoms): 45 s (16 k-points) and 93 s (3×3×3 k-mesh, spin-polarised) on 4 vCPUs (Intel Xeon).", "Our DFT code, r²SCAN+rVV10 relaxation, 2 runs (12 atoms): 36 s (75 k-points, 2 steps) and 3.1 min (3×3×3 k-mesh, 15 steps) on 16 vCPUs (Intel Xeon).", "Our DFT code, r²SCAN+rVV10 single point with band energies, 2 runs (12 atoms, 3×3×3 k-mesh): 16 s (bands at 31 k-points) and 26 s (bands at 46 k-points) on 16 vCPUs (Intel Xeon).", "Our DFT code, r²SCAN+rVV10+SOC single point with band energies, 2 runs (12 atoms, 16 k-points): 1.9 min (bands at 14 k-points) and 6.4 min (with a search for the band edges over many further k-points) on 16 vCPUs.", "Together these used 3.6 vCPU-hours."]}}